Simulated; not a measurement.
{"formula": "CsBaPaO4", "space_group": "I4mm", "property": "effective masses", "method": {"name": "r²SCAN without spin–orbit coupling or phonons, as the bare bands' conductivity masses, averaged over each edge's carriers at 300 K", "program": "The DFT code and BoltzTraP2 26.3.1"}, "notes": ["A carrier's mass is the harmonic mean over directions.", "The distance to the next band is the least at one k-point, among the states within 0.1 eV of the edge.", "A density-of-states mass gives the effective density of states at 300 K, and can lie under the conductivity mass where a band isn't parabolic.", "Values are capped at 50 mₑ. A heavier mass is only rough, and the interpolation's noise can make it far too light.", "In reality an actinide's 5f bands are much changed by spin–orbit coupling and by correlation, which are left out, so the figures for any edge that is made of them are only a rough guide.", "Coordinates of k are in the reciprocal axes of the conventional cell.", "The remaining notes are on the crystal's structure and ground state.", "Few compounds of Pa have been made, so a missing competing phase is likelier than usual.", "Where empty 5f levels set the gap, that in r²SCAN can be far narrower than a hybrid functional's, and we haven't tested it against measurement.", "With spin–orbit coupling a gap in r²SCAN is usually too narrow, so it needn't be nearer the real one than the gap without."], "caution": "Some of these results are doubtful; see the notes after them.", "structure": {"cell": {"a": 4.473, "c": 13.9}, "sites": [["Cs", "2a", 0, 0, 0], ["Ba", "2a", 0, 0, 0.3002], ["Pa", "2a", 0, 0, 0.65], ["O", "2a", 0, 0, 0.5], ["O", "2a", 0, 0, 0.7994], ["O", "4b", 0, 0.5, 0.1669]], "relaxed_in": "r²SCAN", "starting_structure": "a calculated one from the Alexandria database"}, "values": {"electron_mass_mₑ": 25, "electron_masses_by_direction_mₑ": {"in the ab plane": 18, "along c": "over 50"}, "electron_density_of_states_mass_mₑ": 18, "effective_density_of_conduction_states_at_300_K_per_cm3": 1.9e+21, "conduction_bottom_at": "zone-boundary point k = (0, 0, 1)", "distance_to_the_next_conduction_band_eV": 0.14, "hole_mass_mₑ": 2.8, "hole_masses_by_direction_mₑ": {"in the ab plane": 6.2, "along c": 1.3}, "hole_density_of_states_mass_mₑ": 4.8, "effective_density_of_valence_states_at_300_K_per_cm3": 2.6e+20, "valence_top_at": "zone-boundary point k = (0, 0, 1)", "distance_to_the_next_valence_band_eV": 0.2}, "ground_state": {"method": "r²SCAN", "program": "dft", "energy_above_hull_meV_per_atom": 39, "magnetic_order": "none"}, "notes_on_the_results": {"notes": ["Electrons, whose edge lies at the zone-boundary point k = (0, 0, 1): 18.3 mₑ in the ab plane and 77 along c, with a harmonic mean of 24.5. Their density-of-states mass, with all bands and valleys, is 17.7 mₑ. At the edge's own wavevector, the next band lies 0.36 eV higher. Among the states within 0.1 eV of the edge, that vertical distance falls to about 0.14 eV."], "on_the_method": {"known_error": "We have no test on bands as narrow as its electrons', whose masses depend strongly on the functional, and whose real carriers often hop as small polarons."}}, "run_times": {"this_property": ["r²SCAN single point with band energies, 4 runs (7 atoms, 75 k-points): from 7 s (bands at 1 k-point) to 12 s (bands at 158 k-points) on 4 vCPUs, summing to 36 s.", "r²SCAN single point with band energies, 2 runs (7 atoms, 75 k-points, bands at 320 k-points): 10 to 12 s each on 16 vCPUs (Intel Xeon).", "BoltzTraP2, band interpolation and Boltzmann transport (7 atoms, 7 bands, 265 irreducible k-points): 5 s on 4 vCPUs (AMD EPYC).", "Together these used 8.6 vCPU-minutes."]}}